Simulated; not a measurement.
{"material": "amorphous SiO₂/largely crystalline HfO₂ with an oxide layer of Ta", "family": "dipole layers between amorphous silica and largely crystalline hafnia", "design": {"dopant": "Ta", "codopant": null, "share": 50}, "added_cations_1e14_per_cm2": {"Ta": 7.26}, "method": "Learned potentials made this structure. NEP89 quenched the two films, and PET-MAD relaxed them, and then, with every mass set to 25 u, melted the middle of the stack at 5000 K, held it at 3200 K for 4.5 ps, cooled it to 1400 K in 9 ps and then to 100 K, and relaxed it. r²SCAN at 500 eV (PAW, Γ point, dipole correction) then relaxed it for up to 12 steps, towards 0.12 eV/Å. Atoms tagged 0 stayed where the potentials put them, and those tagged 2 moved as one body. The undoped stacks' and crystalline oxides' values were calculated beforehand in the DFT code, with the same PAW files. A threshold shift is the vacuum step of a blank, which is the same stack with a layer of HfO₂, less this stack's.", "check_against_measurements": "This method missed its check: for six elements, differences between mean shifts were 0.32 V off, where 0.25 was allowed and predicting no change gives 0.44. That supports a large change's direction, and not its size. The other quantities are unchecked.", "limits": "There is no silicon channel, gate metal or fixed charge, and the layer was put at the interface by hand. The potentials have no explicit long-range electrostatics. PET-MAD's energies favour large dipoles more than r²SCAN's do, so it probably exaggerates differences between layers. The slab's free faces can set its gap. The melt's height is fixed by an assumed volume for each oxide, which the added thickness mostly repeats.", "note": "This is one small glass. Its step scatters from glass to glass by 0.6 to 1.2 V, depending on the layer, so only the mean of many is a prediction. A state's shares are as the DFT code divides it among the atoms, and another division would give other shares.", "zero_of_the_shifts": "The blank only adds HfO₂ to HfO₂, which should shift nothing, yet its vacuum step lies 0.26 ± 0.05 V from that of the stack with no layer, for an unknown cause. So the zero of these shifts is unsure by about that much, and those from the blank were mostly more negative than the measured ones. This layer's mean shift is negative from the blank and positive from the stack with no layer, so the calculation doesn't show which way it moves a threshold.", "threshold_shift_of_all_cells_V": {"mean": -0.119, "standard_error": 0.067, "cells": 127, "mean_from_the_stack_with_no_layer": 0.142}, "r2SCAN": {"vacuum_step_hafnia_less_silica_eV": -1.74, "slab_gap_eV": 3.806, "highest_filled_state_shares": {"O": 0.96, "Si": 0.0, "Hf": 0.03, "Ta": 0.01}, "lowest_empty_state_shares": {"O": 0.35, "Si": 0.0, "Hf": 0.08, "Ta": 0.58}, "threshold_shift_V": 0.155, "largest_force_left_eV_per_angstrom": 0.075, "dopants": {"Ta": {"effective_coordination_number": 5.08, "oxygen_bond_angstrom": 1.947, "share_of_its_oxygens_on_Si": 0.19, "share_of_its_oxygens_on_Hf": 0.55}}, "Si_O_Si_bridges": 44, "oxygens_on_one_Si": 8, "O_O_bonds": 0}, "structure_from_the_learned_potentials": {"cell_angstrom": [10.5, 10.5, 30.0], "elements": "O O Si O O O O Si O O O Si O O O Si O Si Si O O O O O O O Si O Si Si O O O Si O O Si O Si O Si O O O O Si O O Si O Si O O O O Si O O Si O O Si Si O O Si Si O Si Si O O O Hf O Hf O Hf Hf Hf Hf Hf O O O O O Hf O O O O O O O Hf O Hf O Hf O Hf O O Hf O Hf O Hf O O O Hf O O O O Hf O O O O O Hf O Hf Hf O O O Hf O Hf O O O O Hf O Hf O O O O O Ta O O O O O O O O O O O Ta O O Ta O O O Ta O Ta O Ta Ta Ta O", "tags": "0111011001111001111101001101100101010000011001100000110001111011000011011112221212222212111212112221222111221211112221221212112112111111222221211111111111111111111111111111", "positions_angstrom": [[8.967, 6.445, 8.421], [7.44, 0.543, 13.322], [1.447, 3.369, 12.293], [5.063, 6.878, 9.919], [9.405, 0.626, 8.307], [10.168, 6.732, 13.018], [9.398, 5.182, 10.623], [9.169, 3.607, 6.552], [5.308, 5.463, 5.593], [8.149, 5.266, 12.795], [8.263, 4.19, 15.084], [6.62, 7.654, 13.977], [3.727, 8.924, 12.581], [7.286, 8.563, 8.185], [1.901, 3.538, 7.834], [0.456, 0.464, 12.224], [5.702, 0.45, 11.518], [2.042, 4.345, 9.261], [9.376, 10.448, 9.764], [2.931, 9.381, 9.936], [4.008, 9.13, 7.674], [3.617, 4.746, 9.389], [6.119, 5.39, 8.026], [0.86, 5.498, 9.094], [3.226, 0.86, 11.465], [2.063, 5.444, 19.343], [3.455, 10.267, 8.669], [7.373, 2.524, 11.542], [2.874, 9.757, 11.516], [6.698, 5.622, 6.474], [3.082, 10.198, 5.512], [10.436, 0.704, 10.703], [2.336, 0.606, 7.845], [7.213, 0.907, 11.763], [7.866, 4.524, 6.127], [1.124, 1.842, 12.675], [9.377, 0.523, 6.68], [7.292, 7.122, 6.118], [1.704, 3.716, 6.231], [3.676, 7.601, 5.378], [1.979, 0.696, 6.25], [1.38, 9.658, 12.085], [6.091, 7.36, 12.455], [3.804, 6.419, 7.558], [4.608, 0.813, 9.192], [6.165, 3.615, 11.755], [5.533, 8.508, 14.864], [8.884, 2.026, 6.228], [8.414, 7.812, 9.095], [9.402, 3.874, 8.137], [4.685, 5.792, 8.749], [0.396, 0.261, 6.103], [1.762, 3.562, 10.682], [1.556, 8.41, 14.71], [2.661, 4.949, 5.668], [9.754, 5.168, 9.042], [0.123, 4.007, 5.87], [0.105, 4.198, 12.656], [7.24, 4.85, 14.05], [6.323, 5.03, 11.008], [8.016, 0.108, 10.622], [7.172, 8.71, 6.551], [9.63, 5.378, 12.212], [4.865, 2.887, 11.088], [8.358, 9.813, 6.182], [4.127, 9.036, 6.057], [3.829, 6.07, 5.975], [2.122, 2.226, 5.675], [6.276, 6.672, 10.992], [4.593, 1.324, 10.759], [5.762, 9.239, 5.885], [9.589, 8.848, 9.509], [5.426, 2.872, 19.421], [5.321, 1.109, 20.518], [1.118, 5.729, 15.16], [3.829, 9.373, 23.087], [0.327, 5.492, 24.567], [2.076, 1.536, 24.19], [3.208, 6.803, 18.146], [7.324, 4.129, 23.097], [5.478, 5.039, 20.231], [2.077, 6.789, 24.195], [9.067, 5.539, 22.615], [7.329, 7.937, 24.622], [9.065, 0.288, 22.604], [0.327, 7.935, 24.618], [9.076, 4.64, 19.035], [0.326, 4.126, 23.092], [6.812, 6.666, 20.203], [0.145, 3.343, 16.568], [3.326, 1.566, 20.439], [5.58, 8.259, 22.806], [2.3, 2.938, 18.197], [2.076, 5.538, 22.612], [6.64, 6.192, 14.702], [1.866, 6.729, 20.843], [7.324, 2.684, 24.62], [7.326, 9.375, 23.087], [9.073, 3.013, 22.803], [9.131, 3.033, 20.149], [9.076, 8.259, 22.803], [0.325, 9.374, 23.089], [7.321, 0.242, 24.561], [4.952, 1.353, 16.995], [8.783, 6.079, 20.359], [0.269, 9.761, 20.999], [9.072, 1.538, 24.189], [5.575, 3.012, 22.806], [2.11, 10.29, 20.277], [5.578, 5.541, 22.614], [4.111, 9.654, 20.941], [1.528, 7.921, 17.384], [5.443, 9.834, 17.003], [9.222, 9.932, 18.431], [3.828, 0.239, 24.56], [2.078, 3.009, 22.8], [0.327, 2.682, 24.613], [8.89, 10.299, 20.359], [5.574, 0.289, 22.602], [3.827, 7.934, 24.618], [7.46, 4.247, 20.966], [2.077, 8.259, 22.803], [9.099, 7.351, 18.828], [5.578, 6.788, 24.2], [2.215, 8.32, 19.786], [3.602, 8.116, 14.366], [5.574, 1.535, 24.19], [0.64, 1.75, 19.854], [3.779, 4.208, 21.047], [0.318, 0.241, 24.56], [5.615, 8.348, 19.856], [4.066, 3.897, 15.94], [2.143, 3.352, 20.168], [4.27, 6.794, 20.223], [9.997, 9.176, 15.848], [4.411, 8.402, 18.126], [7.323, 5.492, 24.577], [9.075, 6.789, 24.199], [3.823, 2.681, 24.62], [3.827, 4.126, 23.094], [2.074, 0.286, 22.607], [9.316, 2.148, 18.246], [3.826, 5.491, 24.569], [0.001, 6.889, 21.003], [0.968, 0.88, 16.16], [0.002, 7.192, 14.849], [9.949, 0.019, 13.391], [3.416, 6.546, 16.146], [6.087, 3.9, 13.379], [7.371, 9.915, 16.197], [7.808, 1.48, 20.461], [8.758, 1.512, 15.543], [3.708, 6.231, 13.676], [1.815, 0.052, 18.259], [7.298, 9.268, 20.935], [5.698, 10.424, 19.028], [0.33, 3.977, 21.011], [1.594, 9.545, 16.492], [2.524, 3.881, 13.396], [6.807, 8.359, 18.01], [5.106, 3.177, 17.466], [8.041, 8.44, 14.022], [3.441, 9.61, 15.962], [9.157, 6.906, 16.12], [8.788, 3.053, 16.5], [7.633, 7.345, 10.44], [8.542, 10.265, 14.647], [6.902, 3.364, 17.14], [0.803, 1.874, 17.765], [8.62, 8.414, 17.44], [2.968, 5.048, 14.886], [4.725, 5.064, 18.316]]}, "structure_after_r2SCAN": {"cell_angstrom": [10.5, 10.5, 30.0], "elements": "O O Si O O O O Si O O O Si O O O Si O Si Si O O O O O O O Si O Si Si O O O Si O O Si O Si O Si O O O O Si O O Si O Si O O O O Si O O Si O O Si Si O O Si Si O Si Si O O O Hf O Hf O Hf Hf Hf Hf Hf O O O O O Hf O O O O O O O Hf O Hf O Hf O Hf O O Hf O Hf O Hf O O O Hf O O O O Hf O O O O O Hf O Hf Hf O O O Hf O Hf O O O O Hf O Hf O O O O O Ta O O O O O O O O O O O Ta O O Ta O O O Ta O Ta O Ta Ta Ta O", "tags": "0111011001111001111101001101100101010000011001100000110001111011000011011112221212222212111212112221222111221211112221221212112112111111222221211111111111111111111111111111", "positions_angstrom": [[8.967, 6.445, 8.421], [7.44, 0.401, 13.338], [1.462, 3.136, 12.124], [5.09, 6.833, 9.936], [9.405, 0.626, 8.307], [10.336, 6.474, 12.993], [9.39, 5.114, 10.609], [9.169, 3.607, 6.552], [5.308, 5.463, 5.593], [8.246, 5.079, 12.822], [8.298, 3.904, 15.095], [6.725, 7.429, 13.909], [3.928, 8.733, 12.388], [7.286, 8.563, 8.185], [1.901, 3.538, 7.834], [0.547, 0.253, 12.145], [5.851, 0.359, 11.385], [2.039, 4.333, 9.238], [9.502, 10.389, 9.725], [2.917, 9.374, 9.908], [4.008, 9.13, 7.674], [3.604, 4.759, 9.402], [6.119, 5.39, 8.026], [0.86, 5.498, 9.094], [3.376, 0.76, 11.545], [2.025, 4.794, 19.003], [3.455, 10.267, 8.669], [7.467, 2.453, 11.592], [2.998, 9.668, 11.494], [6.698, 5.622, 6.474], [3.082, 10.198, 5.512], [10.722, 0.474, 10.568], [2.336, 0.606, 7.845], [7.32, 0.832, 11.784], [7.866, 4.524, 6.127], [1.12, 1.655, 12.616], [9.377, 0.523, 6.68], [7.292, 7.122, 6.118], [1.704, 3.716, 6.231], [3.676, 7.601, 5.378], [1.979, 0.696, 6.25], [1.559, 9.519, 12.168], [6.099, 7.112, 12.453], [3.804, 6.419, 7.558], [4.608, 0.813, 9.192], [6.254, 3.544, 11.733], [5.582, 8.23, 14.774], [8.884, 2.026, 6.228], [8.414, 7.812, 9.095], [9.402, 3.874, 8.137], [4.685, 5.792, 8.749], [0.396, 0.261, 6.103], [1.73, 3.386, 10.533], [1.7, 8.023, 14.377], [2.661, 4.949, 5.668], [9.754, 5.168, 9.042], [0.123, 4.007, 5.87], [0.145, 3.962, 12.545], [7.334, 4.658, 14.066], [6.443, 4.93, 10.934], [8.247, 0.096, 10.706], [7.172, 8.71, 6.551], [9.702, 5.19, 12.184], [4.959, 2.816, 11.074], [8.358, 9.813, 6.182], [4.127, 9.036, 6.057], [3.829, 6.07, 5.975], [2.122, 2.226, 5.675], [6.329, 6.563, 10.951], [4.687, 1.259, 10.76], [5.762, 9.239, 5.885], [9.636, 8.795, 9.441], [5.392, 2.266, 19.149], [5.282, 0.514, 20.213], [1.319, 5.145, 14.965], [3.784, 8.683, 22.727], [0.283, 4.801, 24.207], [2.031, 0.846, 23.83], [3.187, 6.224, 17.825], [7.28, 3.439, 22.737], [5.433, 4.402, 19.901], [2.033, 6.098, 23.835], [9.022, 4.849, 22.255], [7.284, 7.246, 24.262], [9.02, -0.402, 22.244], [0.282, 7.244, 24.258], [8.886, 3.867, 18.476], [0.282, 3.435, 22.732], [6.79, 5.996, 19.87], [0.206, 2.916, 16.515], [3.297, 0.897, 20.145], [5.535, 7.568, 22.446], [2.426, 2.252, 17.914], [2.031, 4.848, 22.252], [6.779, 6.018, 14.726], [1.805, 6.077, 20.483], [7.28, 1.994, 24.259], [7.282, 8.684, 22.727], [9.029, 2.322, 22.443], [9.075, 2.328, 19.826], [9.031, 7.568, 22.443], [0.281, 8.684, 22.728], [7.277, -0.448, 24.201], [4.961, 0.763, 16.718], [8.745, 5.381, 19.904], [0.26, 9.065, 20.662], [9.028, 0.848, 23.829], [5.53, 2.322, 22.446], [2.09, 9.618, 19.942], [5.534, 4.85, 22.253], [4.023, 8.944, 20.61], [1.414, 7.275, 16.83], [5.475, 9.266, 16.728], [9.335, 9.268, 18.186], [3.784, -0.451, 24.2], [2.034, 2.319, 22.44], [0.282, 1.992, 24.252], [8.87, 9.598, 20.066], [5.529, -0.401, 22.242], [3.783, 7.243, 24.257], [7.466, 3.571, 20.585], [2.032, 7.569, 22.443], [9.01, 6.69, 18.474], [5.534, 6.098, 23.84], [2.134, 7.628, 19.339], [3.716, 7.761, 14.061], [5.53, 0.844, 23.83], [0.687, 1.121, 19.548], [3.74, 3.558, 20.713], [0.274, -0.449, 24.2], [5.59, 7.704, 19.541], [4.116, 3.35, 15.625], [2.126, 2.698, 19.846], [4.227, 6.163, 19.912], [10.087, 8.759, 15.599], [4.397, 7.808, 17.843], [7.279, 4.802, 24.217], [9.031, 6.099, 23.839], [3.779, 1.991, 24.259], [3.782, 3.435, 22.734], [2.029, -0.404, 22.247], [9.354, 1.429, 17.995], [3.782, 4.801, 24.209], [-0.068, 6.193, 20.616], [1.041, 0.412, 15.809], [0.294, 6.721, 14.833], [9.931, -0.2, 13.193], [3.595, 6.084, 15.866], [6.115, 3.825, 13.355], [7.494, 9.466, 16.098], [7.806, 0.797, 20.168], [8.785, 1.239, 15.5], [3.811, 5.911, 13.368], [1.806, -0.567, 17.948], [7.274, 8.576, 20.605], [5.679, 9.811, 18.779], [0.231, 3.352, 20.622], [1.634, 9.078, 16.192], [2.681, 3.574, 13.077], [6.799, 7.772, 17.712], [5.02, 2.581, 17.168], [8.07, 8.274, 13.834], [3.48, 9.146, 15.743], [9.266, 6.45, 15.87], [8.785, 2.801, 16.546], [7.648, 7.342, 10.447], [8.632, 10.051, 14.547], [6.814, 2.813, 16.912], [0.818, 1.336, 17.434], [8.614, 7.895, 17.115], [3.16, 4.646, 14.583], [4.66, 4.473, 18.021]]}, "run_times": ["melt and quench of 2 cells with the learned potential PET-MAD, 64 runs (172 atoms): 2,169 to 5,211 s each on 4 vCPUs (AMD EPYC, Intel Xeon).", "r²SCAN relaxation, 128 runs (172 atoms): 123 to 933 s each on 16 vCPUs (AMD EPYC, Intel Xeon).", "HSE06 single point, 4 runs (172 atoms): 501 to 856 s each on 16 vCPUs (AMD EPYC, Intel Xeon)."]}